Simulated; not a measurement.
{"formula": "Sc2RuSi2", "space_group": "P4/mbm", "property": "orbital make-up of the electronic states", "method": {"name": "r²SCAN, with Löwdin's projections of the states", "program": "our DFT code", "known_error": "In our tests on 61 crystals, our DFT code and VASP agreed within 0.05 eV on a centre and 1 point on a share nine times in ten, but another choice of orbitals often changes a share by 10 to 60% of itself, and typically moves a centre by 0.1 eV, or by 0.3 for an early metal's d and 0.7 for a metal's p."}, "notes": ["Our DFT code projects the states on free atoms' orbitals, made orthogonal by Löwdin's method, and our own script averages over energy, so counts and shares are approximate.", "A shell's centre is the mean energy of the middle 80% of its filled states, over all its element's atoms, and its marks are the means around their 10% and 90% points. Its count includes its share of the bonds, so a formally empty shell has one too.", "Energies are from the Fermi level, and states are counted down to −12 eV, or −17 for Sc 3d and Si 3p. A shell may have gaps between its marks, so its centre is a mean and needn't be a level. Weight in a distant band can pull a mark far out, and the centre too.", "Densities of states are of both spins, and are converged to about 5%, except beside narrow peaks and in dips. Those at the Fermi level are averaged over about 0.1 eV, so beside a steep edge they take in its tail.", "The rest of the states lies in shells that aren't named, such as most elements' outer s, or in no orbital, as between the atoms. Most metals' empty p shells aren't projected on, so their neighbours' counts and shares take in part of that weight.", "The d shell of Sc is wide enough to take in part of the neighbours' states, so its weight in the filled states and at the Fermi level can be too high."], "caution": "The crystal's structure or ground state is in some doubt; see the notes after the results.", "values": {"filled_shells": {"Sc 3d": {"electrons_per_atom": 1.9, "centre_eV": -2.13, "lower_mark_eV": -6.1, "upper_mark_eV": -0.3}, "Ru 4d": {"electrons_per_atom": 7.5, "centre_eV": -2.17, "lower_mark_eV": -4.3, "upper_mark_eV": -0.7}, "Si 3p": {"electrons_per_atom": 3.1, "centre_eV": -3.15, "lower_mark_eV": -6.1, "upper_mark_eV": -1.2}}, "states_at_the_fermi_level_per_eV_per_atom": 0.46, "mean_states_per_eV_per_atom_in_ranges_from_the_fermi_level": {"−1.5 to 0 eV": 0.67, "−0.3 to 0 eV": 0.51, "0 to 0.3 eV": 0.49, "0 to 1.5 eV": 0.5}, "shares_at_the_fermi_level_percent": {"Sc 3d": 49, "Ru 4d": 30, "Si 3p": 11, "the rest": 10}, "states_at_the_fermi_level_per_eV_per_atom_of_its_element": {"Sc 3d": 0.56, "Ru 4d": 0.68, "Si 3p": 0.12}}, "structure": {"cell": {"a": 6.411, "c": 4.012}, "sites": [["Sc", "4g", 0.1734, 0.6734, 0], ["Ru", "2b", 0, 0, 0.5], ["Si", "4h", 0.3676, 0.8676, 0.5]], "relaxed_in": "r²SCAN", "starting_structure": "a calculated one from the Alexandria database"}, "ground_state": {"method": "r²SCAN", "program": "our DFT code", "energy_above_hull_meV_per_atom": 31, "magnetic_order": "none"}, "notes_on_the_results": {"notes": ["Within 1.5 eV of the Fermi level the density of states, per eV and atom and averaged over about 0.1 eV, is highest (1.29) at −1.40 eV. It stays above half of that from −2.23 to −1.02 eV, which reaches beyond those 1.5 eV. Within 1.5 eV of the Fermi level it is lowest (0.28) at the upper end of that range.", "The remaining notes are on the crystal's structure and ground state.", "Another structure of this formula, one from the Materials Project in space group C2/m, lies 29 meV per atom below the crystal."]}, "run_times": {"this_property": ["Our DFT code, r²SCAN single point with density of states (10 atoms, 324 k-points, 1,600-point k-mesh for the density of states): 7 s on 16 vCPUs (AMD EPYC)."]}}